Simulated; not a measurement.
{"formula": "Sc6CSe3", "space_group": "P2_1/c", "property": "Bader charges", "method": {"name": "r²SCAN, with Bader's analysis of the density", "program": "our DFT code", "known_error": "In our tests on over 100 crystals, our DFT code's and VASP's mean charges of an element differed by 0.01 e in the median, and by about 0.3 e at most, in perchlorates, where our DFT code's match a calculation with all the electrons."}, "notes": ["A Bader charge is not an oxidation state: in a salt it's usually smaller, and in an alloy it also counts how the atoms share the space.", "Our own script averages the atoms' charges, and gives any maximum of the density on a bond between two like atoms of a non-metal or metalloid to those atoms.", "Electrons between the atoms, as in an electride, count as an atom's unless the density has a maximum there."], "values": {"mean_charges_e": {"Sc": 1.33, "C": -2.85, "Se": -1.71}, "mean_basin_volumes_Å3": {"Sc": 13.6, "C": 22.6, "Se": 29.2}}, "structure": {"cell": {"a": 6.116, "b": 6.981, "c": 10.715, "beta": 123.09}, "sites": [["Sc", "4e", 0.0736, 0.037, 0.2315], ["Sc", "4e", 0.2003, 0.7134, 0.0603], ["Sc", "4e", 0.3744, 0.1585, 0.0516], ["C", "2a", 0, 0, 0], ["Se", "2d", 0.5, 0, 0.5], ["Se", "4e", 0.3084, 0.1179, 0.7477]], "relaxed_in": "r²SCAN", "starting_structure": "a calculated one from the Alexandria database"}, "ground_state": {"method": "r²SCAN", "program": "our DFT code", "energy_above_hull_meV_per_atom": 91, "magnetic_order": "none"}, "run_times": {"this_property": ["Our DFT code, r²SCAN single point with Bader charges (20 atoms, 240 k-points): 54 s on 16 vCPUs (Intel Xeon)."]}}